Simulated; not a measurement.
{"formula": "KFe2O4(O2)", "space_group": "P-1", "property": "effective masses", "method": {"name": "r²SCAN+U without spin–orbit coupling or phonons, as the bare bands' conductivity masses, averaged over each edge's carriers at 300 K", "program": "The DFT code and BoltzTraP2 26.3.1"}, "notes": ["A carrier's mass is the harmonic mean over directions.", "The distance to the next band is the least at one k-point, among the states within 0.1 eV of the edge.", "The moments are held in their order, which a real crystal may have lost at 300 K. Another order, even of nearly the same energy, can halve or double a heavy mass.", "These masses can depend strongly on the U, and with the same U two codes differed by a quarter in one of our tests. Real carriers in such a crystal may hop as small polarons, which are left out.", "The remaining notes are on the crystal's structure and ground state.", "In our tests on oxides, the gap in r²SCAN with a U missed measured ones by 0.5 eV on average, and was about as often too wide as too narrow.", "r²SCAN+U can choose the wrong magnetic order, or give one to a crystal that really has none."], "caution": "Some of these results are doubtful; see the notes after them.", "values": {"electron_mass_mₑ": 6.5, "electron_masses_by_direction_mₑ": {"at 2° from [1−11]": 3.0, "at 15° from [110]": 13, "at 9° from [1−1−1]": 19}, "electron_density_of_states_mass_mₑ": 7.5, "effective_density_of_conduction_states_at_300_K_per_cm3": 5.1e+20, "distance_to_the_next_conduction_band_of_its_spin_eV": 0.04, "hole_mass_mₑ": 9.6, "hole_masses_by_direction_mₑ": {"at 6° from a": 5.8, "at 20° from [011]": 11, "at 4° from [01−1]": 20}, "hole_density_of_states_mass_mₑ": 12, "effective_density_of_valence_states_at_300_K_per_cm3": 1.1e+21, "distance_to_the_next_valence_band_of_its_spin_eV": 0.0}, "structure": {"cell": {"a": 5.939, "b": 6.006, "c": 7.163, "alpha": 69.78, "beta": 75.21, "gamma": 71.77}, "sites": [["K", "2i", 0.2021, 0.1661, 0.3886], ["Fe", "2i", 0.2291, 0.9042, 0.908], ["Fe", "2i", 0.4135, 0.4476, 0.7032], ["O", "2i", 0.0075, 0.4577, 0.9317], ["O", "2i", 0.0741, 0.9502, 0.1524], ["O", "2i", 0.2867, 0.5238, 0.4852], ["O", "2i", 0.3104, 0.7752, 0.7005], ["O", "2i", 0.4157, 0.1312, 0.7984], ["O", "2i", 0.4928, 0.6074, 0.0275]], "relaxed_in": "r²SCAN+U (U = 2.5 eV on Fe)", "starting_structure": "a guess, made by putting other elements into another crystal's structure, and relaxing or resizing it with learned potentials"}, "ground_state": {"method": "r²SCAN+U", "program": "dft", "energy_above_hull_meV_per_atom": 171, "magnetic_order": "antiferromagnetic", "kind_of_order_is_decided_in_this_method": false}, "notes_on_the_results": {"notes": ["The gap of these bands, 0.88 eV, is well under HSE06's, 1.90, but HSE06 can overstate the gaps of such compounds, so either may be the nearer.", "The magnetic cell is twice as large as the crystal's primitive cell. That folds the bands, so the next band can be the same one, brought from another wavevector.", "A check of the slopes at some points suggests that the interpolation makes the holes about 12% too heavy.", "The remaining notes are on the crystal's structure and ground state.", "Started from a learned potential's guess instead, DFT relaxes the crystal into another form, with space group P-1 and 15.67 Å³ per atom, which is 9 meV per atom lower, and which the energy above the hull doesn't count.", "The crystal holds O₂ or O₃ units that are hardly reduced. They gain from oxygen's fitted energy without having reacted, so it looks more stable than it is."], "on_the_method": {"known_error": "We have no test on magnets or on bands as narrow as its electrons' and holes', whose masses depend strongly on the functional and the U, and whose real carriers often hop as small polarons."}}, "run_times": {"this_property": ["r²SCAN+U single point with band energies, 6 runs (36 atoms, 120 k-points, spin-polarised): from 46 s (bands at 2 k-points) to 3.8 min (bands at 320 k-points) on 16 vCPUs (Intel Xeon), summing to 13 min.", "BoltzTraP2, band interpolation and Boltzmann transport (36 atoms, 26 bands, 405 irreducible k-points): 10 s on 4 vCPUs (Intel Xeon).", "Together these used 3.5 vCPU-hours."]}}